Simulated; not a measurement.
{"formula": "AgCo2Te4", "space_group": "Fd-3m", "property": "relaxed structure and formation energy", "method": {"name": "r²SCAN", "program": "dft", "known_error": "On compounds other than oxides and halides in our tests, it missed measured formation enthalpies by 0.06 eV per atom and volumes by 1.6% on average. Its competing phases and elements may have used any of our builds. Put on one zero, their energies agreed within 0.13 meV per atom in nine of ten, but about one magnetic run in fifty ended in another state."}, "notes": ["A learned potential took the relaxation's first steps, and DFT finished it. No distortion of lower symmetry was looked for, except any that an order of spins or orbitals brings, so the crystal may be unstable against one.", "The values with spin–orbit coupling rest on a further run, with no atom moved. All the others leave it out.", "The hull is built from a list of measured and predicted phases of these elements, in the same method. Most of those were relaxed by a learned potential and then loosely by DFT, which in a few left the potential's cell as it was.", "In our tests the cohesive energies of 22 transition metals missed by 0.4 eV per atom on average, and a compound carries its elements' errors in proportion.", "The states at the Fermi level are averaged over about 0.1 eV.", "The formation energy is relative to fcc Ag, ferromagnetic fcc Co (lower in r²SCAN than its usual form) and trigonal Te.", "Our list of phases has no other structure of this formula, so none was compared.", "r²SCAN puts the magnetic metals Cr, Fe and Co too low in energy beside many of their compounds, so this crystal's energy above the hull may be too high."], "structure": {"origin_choice": 2, "cell": {"a": 10.962}, "sites": [["Ag", "8a", 0.125, 0.125, 0.125], ["Co", "16d", 0.5, 0.5, 0.5], ["Te", "32e", 0.267, 0.267, 0.267]], "relaxed_in": "r²SCAN", "before_relaxation": {"source": "a calculated one, made by putting other elements into a structure from the Materials Project or the Crystallography Open Database and relaxing it with the learned potential PET-OMat", "space_group": "Fd-3m", "origin_choice": 2, "cell": {"a": 11.019}, "sites": [["Ag", "8a", 0.125, 0.125, 0.125], ["Co", "16d", 0.5, 0.5, 0.5], ["Te", "32e", 0.2676, 0.2676, 0.2676]]}}, "values": {"formation_energy_eV_per_atom": -0.137, "energy_above_hull_meV_per_atom": 10, "cohesive_energy_eV_per_atom": 3.19, "band_gap_eV": 0.0, "states_at_fermi_level_per_eV_per_atom": 0.35, "unenhanced_sommerfeld_coefficient_mJ_per_K2_per_mol_of_atoms": 0.82, "density_g_per_cm3": 7.42, "volume_Å3_per_atom": 23.53, "magnetic_order": "none", "formation_energy_with_spin_orbit_eV_per_atom": -0.136, "band_gap_with_spin_orbit_eV": 0.0, "states_at_fermi_level_with_spin_orbit_per_eV_per_atom": 0.33, "dimensions_of_bonding": 3, "is_polar": false, "nearest_neighbours_Å": {"Co–Te": 2.57, "Ag–Te": 2.7}, "neighbours": {"Ag": "4 Te at 2.70 Å [AgTe₄ tetrahedron]", "Co": "6 Te at 2.57 Å [CoTe₆ octahedron, angles 81 to 99°]", "Te": "3 Co at 2.57 Å and 1 Ag at 2.70 Å"}, "shortest_distances_of_other_pairs_Å": {"Co–Co": 3.88}, "lowest_mixture_of_other_formulas": [{"formula": "CoTe2", "space_group": "Pnnm", "share_of_atoms": 0.75, "formation_energy_eV_per_atom": -0.167, "structure_is_from": "the Materials Project"}, {"formula": "Ag2Te", "space_group": "P2_1/c", "share_of_atoms": 0.214, "formation_energy_eV_per_atom": -0.103, "structure_is_from": "our own calculations"}, {"formula": "Co", "share_of_atoms": 0.036}], "energy_above_that_mixture_meV_per_atom": 10}, "notes_on_the_results": {"notes": ["Through its 4 Te, Ag shares corners with 12 Co. Through its 6 Te, Co shares edges with 6 Co, and corners with 6 Ag.", "No lower state came from starting with parallel or opposed spins."]}, "run_times": {"relaxation_and_ground_state": ["The learned potential PET-OMat, first guess at the structure, which DFT may not use (14 atoms): 9 s on 4 vCPUs (AMD EPYC).", "r²SCAN single point, 7 runs (14 atoms): from 6 s (5×5×5 k-mesh, light settings) to 94 s (5×5×5 k-mesh, spin-polarised, light settings) on 4 vCPUs, summing to 3.1 min.", "r²SCAN relaxation (14 atoms, 5×5×5 k-mesh, 5 steps): 36 s on 4 vCPUs (Intel Xeon Platinum 8175M).", "r²SCAN single point, 2 runs (28 atoms, 64 k-points, spin-polarised, light settings): 80 s to 1.7 min each on 16 vCPUs (Intel Xeon).", "r²SCAN single point (14 atoms, 128 k-points, spin-polarised, light settings): 28 s on 4 vCPUs (AMD EPYC).", "r²SCAN single point with band energies (14 atoms, 5×5×5 k-mesh, bands at 47 k-points): 37 s on 4 vCPUs (Intel Xeon Platinum 8488C).", "r²SCAN single point with density of states (14 atoms, 4×4×4 k-mesh, 8×8×8 k-mesh for the density of states): 12 s on 4 vCPUs (Intel Xeon 6975P-C).", "r²SCAN+SOC single point with density of states (14 atoms, 4×4×4 k-mesh, 8×8×8 k-mesh for the density of states): 3 s on one H100 GPU.", "Together these used 68 vCPU-minutes and 3 s of an H100."]}}